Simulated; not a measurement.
{"step": "SiH2Cl2* → SiHCl2* + H*", "covered_by": "CH3*, 12 in the cell, or 7.9 a nm²", "face": "TaSi₂(10-12)", "about": "Part of a network of reactions for the thermal atomic layer deposition of TaSi2 on itself. The slab was cut from the crystal at rev-vdW-DF2's lattice (a = 4.800, c = 6.586 Å), and is 7.6 Å thick, with its lowest 52% of atoms held and Si outermost. In rev-vdW-DF2 it had the lowest surface energy of 24 endings of 6 low-index faces that aren't polar, each in its smallest cell, at chemical potentials midway between those of the film's equilibria with its two neighbouring solids. In rev-vdW-DF2's tests of this slab with Cl, CO and an adatom, a finer k-mesh than the energies' moved an energy of adsorption by up to 0.009 eV (0.6%), a wider cell (where the site was the same) by 0.01 eV (0.7%), and more held layers by 0.06 eV (3.8%), where the percentages are of those energies' mean size.", "method": "Plane-wave PAW DFT in our DFT code. rev-vdW-DF2 made the structures and vibrations, from starts that learned potentials proposed, and r²SCAN+rVV10, optB88-vdW and RPBE are single points on those structures. optB88-vdW is close kin to rev-vdW-DF2, so their agreement shows little. RPBE has no dispersion, so it binds large fragments too weakly, to the slab and to each other. A star marks what is adsorbed. Energies are electronic, with no zero-point energy unless they say so. PET-MAD ran with D3 dispersion. The slab is Ta27Si60, with its lowest 45 atoms held, in a cell of 1.53 nm² by 27.5 Å, with a dipole correction. Its k-mesh is 2×2 shifted for structures and 3×3 shifted for energies, which are extrapolated from a Gaussian smearing of 0.2 eV. Each energy had a search for lower electronic states. rev-vdW-DF2's also tested for a magnet, and the other methods have spin only where it found one. In a bond or a structure the slab's atoms are marked (s) and the layer's (l), and z is from the slab's highest atom under the layer alone. Atoms count as bonded within 1.22 times the sum of their covalent radii plus 0.1 Å, and hollows of different stacking aren't told apart. Wavenumbers are with the slab held still, so by the reduced mass the stretch of a bond to one of its atoms is too low, by up to about half where that atom is much the lighter. The layer is held still too, so the stretch of a heavy atom's bond to one of its light atoms can be several times too low. The layer's copies are spectators, and whatever the equation names is added to them. Every structure has that same count, which stay whole on the slab but are arranged anew, and its energy is taken against the layer alone, as its own search arranged it, which needn't be the lowest way. What is added can squeeze the spectators into the rest of a small cell, which can cost more than on a wide face at this coverage. Only a metal atom that is added, bare or in a complex, may bond to spectators, and not if one of its ligands is their like. Any other bond to one counts as another species, and so as another step. Whether such a layer would form, or last at a process's temperature, isn't tested here. Each reactant and product is at its lowest found, in a cell of its own with the whole layer. But SiH2Cl2* was sought by landing the free molecule, so a lower form may lie behind a barrier. A path may pass through such a form, and the values still count from the given one.", "the_layer_alone_in_rev-vdW-DF2": {"copies_by_their_bonds": {"C to 1 Si": 7, "C to 1 Si and 1 Ta; H to 1 Ta": 3, "C to 1 Ta": 2}, "it_rebuilds_the_face": "It moves atoms of the slab by up to about 1.1 Å."}, "search": "The learned potential PET-MAD began 18 scans and 40 guesses with the bonds half made, tried tops in 64 further arrangements of the spectators, and refined the lowest.", "known_errors": ["Against 15 barriers of small molecules on Ru, Rh, Ir and NiAl, derived from measurements (three are those of functionals that match molecular beams, one of them RPBE), the mean absolute error was 0.41 eV (46% of the mean size) in rev-vdW-DF2, 0.50 (55%) in r²SCAN+rVV10, 0.35 (39%) in optB88-vdW and 0.16 (18%) in RPBE. On average rev-vdW-DF2 put the 7 from the gas 0.56 eV (77%) too low, the 5 splittings on the surface 0.29 eV (31%) too low and the 3 recombinations 0.28 eV (22%) too high. In rev-vdW-DF2, 29 differences between them of over 0.2 eV (0.87 on average) were 58% off, and 86% had the right sign. So rev-vdW-DF2 missed our pass mark (0.2 eV and 25%, with differences under 50% off and 85% right in sign). RPBE met it. Trends between faces are barely tested. No measured case had a halogen, a precursor or a large ligand, or was on Mo or a silicide.", "That check is of clean faces. Among spectators only two values were checked, water's binding among O on Ru and CO's barrier to burning among O on Rh (with 0.44 of a layer, against the measured 0.5), and the mean absolute error was 0.18 eV (20% of the mean size) in rev-vdW-DF2, 0.33 (37%) in r²SCAN+rVV10, 0.18 (21%) in optB88-vdW and 0.27 (30%) in RPBE. These are too few for a pass.", "A lower arrangement may exist. A fragment that is no step's reactant has seldom had such a start.", "Of 161 random states and tops on covered faces, a search twice as long from another seed found one lower by over 0.1 eV for 29 (18%), by 1.12 eV at most, and only a higher one for 25. It found one for 1 of the 2 that had none.", "In 14 random cases with no spin in the narrower cells, VASP's r²SCAN+rVV10 gave the saddles' heights over their two ends within 0.008 eV of this program's on average (1.0% of their mean size), and 0.04 eV at worst."], "outcome": "Its barrier is unknown, which doesn't show that the step is slow. At the top that was found, a spectator had reacted or been pushed off, or an atom of the slab had left its site. That may mean that the layer leaves it no room or reacts with it, or only that the search failed.", "reaction_energy_eV": {"covered": {"rev-vdW-DF2": -0.51, "r²SCAN+rVV10": -0.41, "optB88-vdW": -0.22, "RPBE": 0.54, "range": "1.05 eV, 250% of their mean size (0.29 eV without RPBE)", "signs": "differ, but only by RPBE's"}, "clean": {"rev-vdW-DF2": -0.35, "r²SCAN+rVV10": -0.46, "optB88-vdW": -0.43, "RPBE": -0.33}}, "notes": ["SiH2Cl2* is bound differently on the clean face (Si to 1 Si and 2 Ta; H to 1 Ta (×2)), so the two faces' values are of unlike states."], "doubts": ["Some of these results are doubtful; see the notes after them."], "notes_on_the_results": {"doubts": ["SiH2Cl2*, with the layer, moves an atom of the slab by about 1.68 Å, so it doesn't simply lie on the face as that was cut.", "In rev-vdW-DF2 2 of 5 starts of SiH2Cl2* didn't stay as they were. The lowest of those became SiHCl2* + H*, 0.34 eV above the given state, which may be short-lived.", "On PET-MAD 40 of 112 starts of SiH2Cl2* broke up, so it may split where it reaches the slab, as most of those starts put it in a ready hole in the layer. Its state is only the lowest that stayed whole.", "In rev-vdW-DF2 2 of 4 starts of SiH2Cl2* on the clean face didn't stay as they were. The lowest of those became SiHCl2* + H*, 0.06 eV above the given state, which may be short-lived.", "SiHCl2*, with the layer, moves an atom of the slab by about 1.76 Å, so it doesn't simply lie on the face as that was cut.", "In rev-vdW-DF2 2 of 5 starts of SiHCl2* didn't stay as they were. The lowest of those moved an atom of the surface by 1.9 Å, 0.47 eV below the given state, which may be short-lived.", "In rev-vdW-DF2 1 of 5 starts of SiHCl2* on the clean face didn't stay as they were. The lowest of those became SiCl* + Cl* + H*, 0.55 eV below the given state, which may be short-lived.", "H*, with the layer, moves an atom of the slab by about 1.3 Å, so it doesn't simply lie on the face as that was cut."]}, "run_times": ["a search for a fragment's layers with the learned potential PET-MAD (167 atoms): 6,184 s on 16 vCPUs (AMD EPYC).", "anneals by molecular dynamics, and relaxations with a learned potential, and not DFT (135 atoms): 141 s on one shared H100.", "relaxations with a learned potential, and not DFT (135 atoms): 2 s on one shared H100.", "rev-vdW-DF2 relaxation of a slab in our DFT code, 4 runs (135 atoms): 178 to 352 s each on 16 vCPUs (AMD EPYC).", "rev-vdW-DF2 single point on a slab in our DFT code, with a search for lower electronic states, 3 runs (135 to 140 atoms): 43 to 577 s each on 16 vCPUs (AMD EPYC, Intel Xeon).", "a search for a fragment's poses with the learned potential PET-MAD (92 atoms): 640 s on 16 vCPUs (AMD EPYC).", "a search for a step's saddles with the learned potential PET-MAD, 2 runs (92 to 140 atoms): 696 to 2,357 s each on 16 vCPUs (AMD EPYC, Intel Xeon).", "a search for a fragment's poses among spectators with the learned potential PET-MAD (140 atoms): 2,129 s on 16 vCPUs (AMD EPYC).", "rev-vdW-DF2 search for a saddle and its ends in our DFT code, with the learned potential PET-MAD choosing the steps (140 atoms): 1,701 s on 16 vCPUs (AMD EPYC).", "r²SCAN+rVV10 single point on a slab in our DFT code, with a search for lower electronic states, 2 runs (135 to 140 atoms): 309 to 330 s each on 16 vCPUs (AMD EPYC).", "optB88-vdW single point on a slab in our DFT code, with a search for lower electronic states, 2 runs (135 to 140 atoms): 128 to 301 s each on 16 vCPUs (AMD EPYC, Intel Xeon).", "RPBE single point on a slab in our DFT code, with a search for lower electronic states, 2 runs (135 to 140 atoms): 62 to 123 s each on 16 vCPUs (AMD EPYC).", "rev-vdW-DF2 force constants of an adsorbate by finite differences in our DFT code (140 atoms): 576 s on 16 vCPUs (AMD EPYC)."]}